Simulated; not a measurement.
{"formula": "K2CO3", "space_group": "P6_3/mmc", "property": "band gap", "method": {"name": "HSE06, without phonons or spin–orbit coupling, but for the values that name the coupling", "program": "dft", "known_error": "In our tests on crystals other than halides to which it gave 4 to 6 eV, HSE06 missed 14 measured band gaps by 0.4 eV on average, nearly always too narrow, and 28 edges of absorption by as much, either way."}, "notes": ["The remaining notes are on the crystal's structure and ground state.", "A real form can lie above another if it is made at high pressure or temperature. DFT can also misrank two forms, as r²SCAN puts rutile above anatase, and hcp Co above bcc."], "structure": {"cell": {"a": 5.741, "c": 6.829}, "sites": [["K", "2a", 0, 0, 0], ["K", "2c", "1/3", "2/3", 0.25], ["C", "2d", "1/3", "2/3", 0.75], ["O", "6h", 0.7965, 0.593, 0.25]], "relaxed_in": "r²SCAN", "starting_structure": "a calculated one from the Materials Project"}, "values": {"band_gap_eV": 5.23, "gap_type": "direct", "valence_top_at": "Γ", "conduction_bottom_at": "Γ", "least_direct_gap_eV": 5.23, "band_gap_with_spin_orbit_eV": 5.23}, "ground_state": {"method": "r²SCAN", "program": "dft", "energy_above_hull_meV_per_atom": 15, "band_gap_eV": 4.08, "magnetic_order": "none"}, "notes_on_the_results": {"notes": ["Spin–orbit coupling doesn't change the gap in r²SCAN on this structure, and so is taken not to change HSE06's.", "The remaining notes are on the crystal's structure and ground state.", "The crystal lies 15 meV per atom above another structure of this formula, a measured one (COD 9009644) in space group P2_1/c."]}, "run_times": {"this_property": ["HSE06 single point with band energies (12 atoms, 48 k-points, bands at 4 k-points): 12 s on 16 vCPUs (AMD EPYC).", "r²SCAN+SOC single point with band energies (12 atoms, 4×4×4 k-mesh, with a search for the band edges over many further k-points): 8 s on 16 vCPUs (AMD EPYC).", "Together these used 5.3 vCPU-minutes.", "Of these, the runs added for a study of the band edges with spin–orbit coupling (methods run: r²SCAN+SOC) used 2.1 vCPU-minutes.", "A calculation may also rest on runs that weren't added for it."]}}